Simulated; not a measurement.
{"formula": "LiAlCr4Te8", "space_group": "F-43m", "property": "band gap and magnetic moments under pressure", "method": {"name": "r²SCAN+rVV10, from cells of slightly less and more volume with the shape and atoms relaxed, at 0 K", "program": "dft", "known_error": "In our tests of r²SCAN on nine mostly stiff crystals without moments, the gap's dE/d ln V was on average 1.0 eV from the measured one and its dE/dP 7 meV per GPa, though a soft crystal's error per GPa can be many times that, and those tests say nothing of a magnet's slopes."}, "notes": ["The remaining notes are on the crystal's structure and ground state.", "r²SCAN+rVV10 can choose the wrong magnetic order, or give one to a crystal that really has none."], "caution": "Some of these results are doubtful; see the notes after them.", "structure": {"cell": {"a": 11.415}, "sites": [["Li", "4a", 0, 0, 0], ["Al", "4c", 0.25, 0.25, 0.25], ["Cr", "16e", 0.6287, 0.6287, 0.6287], ["Te", "16e", 0.384, 0.384, 0.384], ["Te", "16e", 0.8646, 0.8646, 0.8646]], "relaxed_in": "r²SCAN+rVV10", "starting_structure": "a calculated one, made by putting other elements into a structure from the Materials Project or the Crystallography Open Database and relaxing it with the learned potential PET-OMat"}, "values": {"gap_slope_with_pressure_meV_per_GPa": -37.0, "gap_slope_with_log_volume_eV": 1.89, "least_direct_gap_slope_with_log_volume_eV": 2.27, "log_moment_slope_with_log_volume": 0.6, "hydrostatic_bulk_modulus_GPa": 51.1}, "ground_state": {"method": "r²SCAN+rVV10", "program": "dft", "energy_above_hull_meV_per_atom": 12, "band_gap_eV": 0.3, "band_gap_with_spin_orbit_eV": 0.0, "magnetic_order": "ferromagnetic", "kind_of_order_is_decided_in_this_method": false}, "notes_on_the_results": {"notes": ["With 1% less and more volume (steps of 0.01 in ln V), and the shape and atoms relaxed, in the same magnetic order, the pressure changes by +0.52 and −0.50 GPa, which is a bulk modulus of 51.1 GPa.", "The r²SCAN+rVV10 gap changes by −20 meV when squeezed and by +17 meV when stretched, so dE/d ln V is 1.89 eV and dE/dP is −37.0 meV per GPa.", "The least direct gap changes by −23 meV when squeezed and by +22 meV when stretched, so its dE/d ln V is 2.27 eV and its dE/dP is −44.3 meV per GPa.", "The integral of the spin density's size, which is 1.13 μB per atom, changes by −0.59% when squeezed and by +0.60% when stretched, so d ln m/d ln V is 0.60. The net moment doesn't change.", "Spin–orbit coupling closes the gap in r²SCAN+rVV10, so these values, which leave it out, may be far off.", "The remaining notes are on the crystal's structure and ground state.", "The magnetic order is undecided, since the lowest states are too close to rank with confidence.", "The gap depends on the order: in r²SCAN+rVV10 and on the same k-points, another state, with opposed spins and no net moment, has a gap that is 0.30 eV wider.", "Calculated moments can open a gap as narrow as this crystal's in one that is really a metal, as r²SCAN's do in TaSe₂, though a real gap may also be wider."]}, "run_times": {"this_property": ["r²SCAN+rVV10 relaxation in a fixed cell, 3 runs (14 atoms, 5×5×5 k-mesh, spin-polarised): from 27 s to 37 s (both of those: 4 steps) on 16 vCPUs (Intel Xeon), summing to 95 s.", "r²SCAN+rVV10 single point with band energies, 3 runs (14 atoms, 5×5×5 k-mesh, bands at 33 k-points, spin-polarised): 13 to 26 s each on 16 vCPUs, summing to 61 s.", "Together these used 42 vCPU-minutes."]}}